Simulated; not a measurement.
{"formula": "CsH2PO4", "space_group": "P2_1/m", "property": "the elastic constants, and the bulk, shear and Young's moduli", "method": {"name": "small strains, starting from the crystal as relaxed in r²SCAN+D3", "program": "our DFT code", "run_in": "r²SCAN+D3", "as_run": ["Our DFT code strained the relaxed crystal, in r²SCAN+D3."], "by_quantity": ["bulk modulus: r²SCAN+D3, Hill's mean"], "in_general": "The cell is strained slightly along each independent direction, its atoms are relaxed, and the elastic constants are read from the stresses, in the ground state's own method and magnetic order. The moduli are Hill's means for a dense polycrystal at 0 K. They say how a perfect crystal gives at first, and nothing of when it yields or breaks. Our DFT code, VASP or ABINIT gives the forces and stresses, and our own scripts fit the constants to them. Outside our DFT code they also relax the atoms, and they correct VASP's stress for its cutoff.", "caveats": ["In the real crystal, the H of each of the shortest hydrogen bonds lies in one of two places at random. Here it lies midway between them."]}, "notes": ["Our DFT code strained the relaxed crystal, in r²SCAN+D3."], "caution": "Some of these results are doubtful; see the notes after them.", "structure": {"cell": {"a": 4.893, "b": 6.239, "c": 7.784, "beta": 107.77}, "sites": [["Cs", "2e", 0.4793, 0.25, 0.7359], ["H", "2a", 0, 0, 0], ["H", "2e", 0.673, 0.25, 0.3559], ["P", "2e", 0.0253, 0.25, 0.2355], ["O", "2e", 0.3453, 0.25, 0.3203], ["O", "2e", 0.8883, 0.25, 0.3948], ["O", "4f", 0.0877, 0.547, 0.8774]], "relaxed_in": "r²SCAN+D3", "starting_structure": "a calculated one from the Materials Project"}, "values": {"bulk_modulus_in_GPa": 26, "shear_modulus_in_GPa": 11, "Young's_modulus_in_GPa": 30}, "notes_on_the_results": {"notes": ["Elastic constants in GPa (atoms relaxed under strains of about 1%, x along a and y in the plane of a and b): C₁₁ = 86.4, C₁₂ = 15.2, C₁₃ = 10.3, C₂₂ = 38.5, C₂₃ = 15.9, C₃₃ = 41.3, C₄₄ = 10.1, C₅₅ = 5.6, C₆₆ = 10.5, C₁₅ = 4.5, C₂₅ = 0.1, C₃₅ = 4.8, C₄₆ = −2.3.", "A polycrystal, by Hill's mean: bulk modulus 25.8 GPa, shear modulus 11.4 GPa, Young's modulus 29.7 GPa, Poisson's ratio 0.31. The crystal is so anisotropic that the mean is only a rough guide, since Reuss's and Voigt's bounds put the shear modulus between 9.2 and 13.6 GPa."]}, "run_times": {"this_calculation": ["Our DFT code, r²SCAN+D3 relaxation in a fixed cell for the elastic constants, 9 runs (16 atoms, 90 k-points): from 9 s to 27 s (both of those: 7 steps) on 16 vCPUs, summing to 2.3 min."]}}